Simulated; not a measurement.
{"formula": "BaGeTeO6", "space_group": "P-31c", "property": "relaxed structure and formation energy", "method": {"name": "r²SCAN", "program": "dft", "known_error": "On oxides and halides in our tests, it missed measured formation enthalpies by 0.07 eV per atom and volumes by 1% on average. Its competing phases and elements may have used any of our builds. Put on one zero, their energies agreed within 0.13 meV per atom in nine of ten, but about one magnetic run in fifty ended in another state."}, "notes": ["A learned potential took the relaxation's first steps, and DFT finished it. No distortion of lower symmetry was looked for, except any that an order of spins or orbitals brings, so the crystal may be unstable against one.", "The values with spin–orbit coupling rest on a further run, with no atom moved. All the others leave it out.", "The hull is built from a list of measured and predicted phases of these elements, in the same method. Most of those were relaxed by a learned potential and then loosely by DFT, which in a few left the potential's cell as it was.", "The gap in r²SCAN is typically 20 to 30% too narrow, by our tests."], "structure": {"cell": {"a": 5.11, "c": 11.698}, "sites": [["Ba", "2b", 0, 0, 0], ["Ge", "2c", "1/3", "2/3", 0.25], ["Te", "2d", "2/3", "1/3", 0.25], ["O", "12i", 0.0039, 0.3886, 0.1572]], "relaxed_in": "r²SCAN", "before_relaxation": {"source": "a calculated one from the Alexandria database", "space_group": "P-31c", "cell": {"a": 5.186, "c": 11.782}, "sites": [["Ba", "2b", 0, 0, 0], ["Ge", "2c", "1/3", "2/3", 0.25], ["Te", "2d", "2/3", "1/3", 0.25], ["O", "12i", 0.0036, 0.3902, 0.156]]}}, "values": {"formation_energy_eV_per_atom": -1.96, "energy_above_hull_meV_per_atom": 0, "cohesive_energy_eV_per_atom": 4.76, "band_gap_eV": 3.95, "gap_is_direct": false, "least_direct_gap_eV": 4.07, "density_g_per_cm3": 5.44, "volume_Å3_per_atom": 14.69, "magnetic_order": "none", "formation_energy_with_spin_orbit_eV_per_atom": -1.952, "band_gap_with_spin_orbit_eV": 3.95, "least_direct_gap_with_spin_orbit_eV": 4.05, "dimensions_of_bonding": 3, "is_polar": false, "nearest_neighbours_Å": {"Ge–O": 1.91, "Te–O": 1.93, "Ba–O": 2.7}, "neighbours": {"Ba": "6 O at 2.70 Å [BaO₆ octahedron, angles 79 to 101°; 6 more O at 3.63 Å]", "Ge": "6 O at 1.91 Å [GeO₆ octahedron, angles 80 to 100°]", "Te": "6 O at 1.93 Å [TeO₆ octahedron, angles 79 to 100°]", "O": "1 Ge at 1.91 Å, 1 Te at 1.93 Å (Ge–O–Te 100°) and 1 Ba at 2.70 Å"}, "lowest_mixture_of_other_formulas": [{"formula": "BaTeO4", "space_group": "Pbcn", "share_of_atoms": 0.667, "formation_energy_eV_per_atom": -1.948, "structure_is_from": "the Materials Project"}, {"formula": "GeO2", "space_group": "P4_2/mnm", "share_of_atoms": 0.333, "formation_energy_eV_per_atom": -1.818, "structure_is_from": "the Materials Project"}], "energy_above_that_mixture_meV_per_atom": -55}, "notes_on_the_results": {"notes": ["Through its 6 O, Ba shares corners with 6 Ge and 6 Te. Through its 6 O, Ge shares edges with 3 Te, and corners with 6 Ba. Through its 6 O, Te shares edges with 3 Ge, and corners with 6 Ba.", "The formation energy is relative to bcc Ba, diamond Ge, trigonal Te and O₂ molecules.", "Another structure of this formula, one from OQMD in space group P-6c2, lies 3 meV per atom below the crystal, which counts as a tie, and has nearly the same volume.", "No moments survive from a start with parallel spins.", "The band gap is indirect, from a point near k = (0.15, 0.15, 0.23) to Γ. The least direct gap lies at Γ. Here k is in the reciprocal axes of the conventional cell."]}, "run_times": {"relaxation_and_ground_state": ["The learned potential PET-MAD, first guess at the structure, which DFT may not use (18 atoms): 13 s on 4 vCPUs (AMD EPYC).", "r²SCAN single point, 3 runs (18 atoms): from 8 s (32 k-points) to 20 s (256 k-points) on 4 vCPUs (AMD EPYC), summing to 44 s.", "r²SCAN relaxation (18 atoms, 48 k-points, 5 steps): 15 s on 4 vCPUs (AMD EPYC).", "r²SCAN single point with band energies, 2 runs (18 atoms, 48 k-points): 12 s (bands at 15 k-points) and 18 s (bands at 35 k-points) on 4 vCPUs (AMD EPYC).", "r²SCAN+SOC single point with band energies (18 atoms, 32 k-points, bands at 10 k-points): 9 s on 16 vCPUs (AMD EPYC).", "Together these used 9.2 vCPU-minutes."]}}